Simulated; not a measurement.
{"material": "Cd(0001) on B-ended NbB₂(0001) (aluminium diboride structure)", "family": "metal films on borides", "design": {"metal": "Cd(0001)", "substrate": "NbB2(0001):B"}, "interface": "Cd(0001) on B-ended NbB₂(0001) (aluminium diboride structure)", "metal_structure": "hcp", "model": "A clean film on a clean face, at 0 K. It is strained to a common cell with at least six of its atoms to a layer, and never to a smaller one or a multiple of that, even where the two lattices match, so it usually meets the face at many different sites. The work of adhesion is the work to part them, or twice the metal's surface energy if that is less. The contact angle follows from it by the Young–Dupré equation.", "method": "r²SCAN+rVV10 with PAW at 450 eV, in the DFT code. The learned potential PET-MAD searched for the face's reconstruction and the film's placing, and DFT relaxed the lowest that it found, with the ceramic's lower half held and the film's outer layers rigid. There is no dipole correction. The metal's surface energy is for the film's own strain, by r²SCAN+rVV10, with its own PAW datasets and a smooth cutoff centred on 390 eV. The crystal was strained in the plane as the film is, and its planes' spacing was relaxed. A slab of eight such planes, with one cell in the plane and so no room to reconstruct, was relaxed, and counted from that crystal. With no strain that method gives 0.46 J/m², against 0.46 at 450 eV in the DFT code. Each material's crystal, the ceramic's surface energy and an insulator's band edges were calculated once beforehand, and aren't among this design's timed runs. The crystals and edges are from the DFT code, and a surface energy whose method isn't given above is from the DFT code.", "check_against_measurements": {"summary": "The work of adhesion was compared with published wetting, mostly read at second hand (Samsonov 1973, Passerone 2006 and 2007, and others). Nearly all is of liquid drops, whose works were divided by 0.78, the median ratio of the liquids' measured tensions to the calculated surface energies. On 18 pairs, changes were 1.21 J/m² off, against 1.36 for predicting none. All 18 were calculated to wet fully, though 13 were measured at over 90°, perhaps on oxidised faces. Each value is then twice the metal's surface energy, whatever the substrate. With one disputed pair, Cu on TiB₂, the method is no better than predicting no change. The height is unchecked. Those pairs are all on TiB₂, ZrB₂ and HfB₂, so the other borides are unchecked, as are films of Sb, Bi and compounds.", "properties": {"work of adhesion": {"bar": "missed, with an error in a change of 1.21 J/m² where at most 0.45 was allowed, and 55% of signs right where 80% were needed", "least_change_taken_as_resolved": "1.3 J/m²"}}}, "caution": "Some of these results are doubtful; see the notes after them.", "work_of_adhesion_J_per_m2": 1.04, "work_to_part_J_per_m2": 1.8, "work_to_part_before_sides_relax_J_per_m2": 1.88, "work_to_part_by_PET_MAD_J_per_m2": 0.92, "given_back_as_sides_relax_J_per_m2": {"film": 0.06, "ceramic": 0.01}, "contact_angle_degrees": 0, "metal_surface_energy_J_per_m2": 0.52, "ceramic_surface_energy_mean_of_both_faces_J_per_m2": 3.32, "first_layer_above_highest_ceramic_atom_angstrom": 2.33, "first_layer_to_nearest_ceramic_atom": {"Cd–B": {"least_angstrom": 2.4, "mean_angstrom": 2.48, "film_atoms": 7, "film_atoms_near_the_least": 7, "near_means_within_angstrom": 0.35}, "Cd–Nb": {"least_angstrom": 4.01, "mean_angstrom": 4.19, "film_atoms": 7, "film_atoms_near_the_least": 7, "near_means_within_angstrom": 0.35}}, "in_the_top_angstrom_of_a_cell_of_the_bare_face": "2 B", "area_angstrom2": 58.2, "film_principal_strains": [0.0441, 0.0441], "angle_as_laid_between_film_shortest_in_plane_bond_and_face_shortest_repeat_degrees": 21.8, "k_mesh": [4, 4, 1], "structure_relaxed_by_PET_MAD": {"cell_angstrom": [[-7.749, 2.684, 0.0], [-6.199, -5.369, 0.0], [0.0, 0.0, 29.362]], "elements": ["B", "B", "B", "B", "B", "B", "B", "B", "B", "B", "B", "B", "B", "B", "Nb", "Nb", "Nb", "Nb", "Nb", "Nb", "Nb", "B", "B", "B", "B", "B", "B", "B", "B", "B", "B", "B", "B", "B", "B", "Nb", "Nb", "Nb", "Nb", "Nb", "Nb", "Nb", "B", "B", "B", "B", "B", "B", "B", "B", "B", "B", "B", "B", "B", "B", "Nb", "Nb", "Nb", "Nb", "Nb", "Nb", "Nb", "Cd", "Cd", "Cd", "Cd", "Cd", "Cd", "Cd", "Cd", "Cd", "Cd", "Cd", "Cd", "Cd", "Cd", "Cd", "Cd", "Cd", "Cd", "Cd", "Cd", "Cd", "Cd", "Cd", "Cd", "Cd", "Cd", "Cd", "Cd"], "positions_angstrom": [[-4.647, 0.896, 13.681], [-9.299, -1.793, 13.687], [-7.747, -4.48, 13.67], [-6.201, -1.79, 13.681], [-12.403, -1.785, 13.672], [-3.1, -1.788, 13.674], [-7.746, 0.899, 13.674], [-9.302, -3.58, 13.674], [-7.744, -0.898, 13.676], [-6.198, -3.578, 13.686], [-4.648, -0.888, 13.672], [-10.851, -0.891, 13.677], [-1.55, -0.894, 13.682], [-6.201, 1.789, 13.675], [-10.855, -2.678, 12.001], [-9.291, -0.003, 11.994], [-7.756, -2.69, 12.01], [-6.201, -0.002, 12.017], [-4.646, -2.678, 12.013], [-3.098, 0.0, 12.016], [-6.198, -5.368, 12.017], [-4.65, 0.896, 10.339], [-9.299, -1.79, 10.338], [-7.75, -4.474, 10.337], [-6.199, -1.79, 10.339], [-12.401, -1.789, 10.338], [-3.1, -1.789, 10.338], [-7.75, 0.895, 10.337], [-9.3, -3.581, 10.338], [-7.748, -0.896, 10.337], [-6.201, -3.578, 10.339], [-4.651, -0.895, 10.337], [-10.85, -0.895, 10.338], [-1.55, -0.896, 10.337], [-6.199, 1.789, 10.338], [-10.849, -2.684, 8.665], [-9.299, -0.0, 8.665], [-7.749, -2.684, 8.665], [-6.199, -0.0, 8.665], [-4.65, -2.684, 8.665], [-3.1, -0.0, 8.665], [0.0, 0.0, 8.665], [-4.65, 0.895, 6.991], [-9.3, -1.79, 6.991], [-7.75, -4.474, 6.991], [-6.2, -1.79, 6.991], [-12.399, -1.79, 6.991], [-3.1, -1.79, 6.991], [-7.75, 0.895, 6.991], [-9.298, -3.579, 6.991], [-7.749, -0.894, 6.991], [-6.199, -3.579, 6.991], [-4.649, -0.894, 6.991], [-10.848, -0.894, 6.991], [-1.549, -0.894, 6.991], [-6.199, 1.79, 6.991], [-10.849, -2.684, 5.5], [-9.299, 0.0, 5.5], [-7.749, -2.684, 5.5], [-6.199, 0.0, 5.5], [-4.65, -2.684, 5.5], [-3.1, 0.0, 5.5], [-6.199, -5.369, 5.5], [-20.848, -1.418, 16.009], [-16.001, -5.258, 15.835], [-18.416, -3.354, 16.048], [-18.854, -6.463, 15.996], [-21.246, -4.472, 15.971], [-15.506, -2.187, 16.04], [-24.112, -5.692, 15.924], [-13.753, -2.457, 18.522], [-16.629, -3.597, 18.489], [-19.07, -1.665, 18.505], [-19.494, -4.77, 18.513], [-21.98, -2.826, 18.46], [-22.371, -5.868, 18.493], [-17.05, -6.674, 18.441], [-20.832, -1.43, 21.076], [-15.961, -5.265, 21.076], [-18.396, -3.347, 21.076], [-18.839, -6.415, 21.076], [-21.274, -4.498, 21.076], [-15.518, -2.197, 21.076], [-24.153, -5.648, 21.076], [-13.746, -2.453, 23.862], [-16.625, -3.603, 23.862], [-19.06, -1.686, 23.862], [-19.503, -4.754, 23.862], [-21.939, -2.836, 23.862], [-22.381, -5.904, 23.862], [-17.068, -6.671, 23.862]]}, "structure_relaxed_by_DFT": {"cell_angstrom": [[-7.749, 2.684, 0.0], [-6.199, -5.369, 0.0], [0.0, 0.0, 29.362]], "elements": ["B", "B", "B", "B", "B", "B", "B", "B", "B", "B", "B", "B", "B", "B", "Nb", "Nb", "Nb", "Nb", "Nb", "Nb", "Nb", "B", "B", "B", "B", "B", "B", "B", "B", "B", "B", "B", "B", "B", "B", "Nb", "Nb", "Nb", "Nb", "Nb", "Nb", "Nb", "B", "B", "B", "B", "B", "B", "B", "B", "B", "B", "B", "B", "B", "B", "Nb", "Nb", "Nb", "Nb", "Nb", "Nb", "Nb", "Cd", "Cd", "Cd", "Cd", "Cd", "Cd", "Cd", "Cd", "Cd", "Cd", "Cd", "Cd", "Cd", "Cd", "Cd", "Cd", "Cd", "Cd", "Cd", "Cd", "Cd", "Cd", "Cd", "Cd", "Cd", "Cd", "Cd", "Cd"], "positions_angstrom": [[-4.65, 0.896, 13.662], [-9.301, -1.794, 13.661], [-7.746, -4.481, 13.644], [-6.205, -1.795, 13.658], [-12.402, -1.783, 13.648], [-3.092, -1.792, 13.657], [-7.743, 0.896, 13.652], [-9.308, -3.58, 13.652], [-7.747, -0.904, 13.649], [-6.198, -3.578, 13.662], [-4.65, -0.891, 13.643], [-10.847, -0.89, 13.659], [-1.547, -0.898, 13.663], [-6.203, 1.785, 13.652], [-10.859, -2.678, 11.984], [-9.287, -0.005, 11.975], [-7.758, -2.696, 11.991], [-6.2, -0.006, 11.996], [-4.647, -2.676, 11.993], [-3.098, -0.003, 12.001], [-6.195, -5.368, 11.998], [-4.649, 0.895, 10.336], [-9.299, -1.791, 10.336], [-7.749, -4.475, 10.332], [-6.198, -1.792, 10.334], [-12.399, -1.789, 10.333], [-3.098, -1.79, 10.335], [-7.749, 0.894, 10.332], [-9.302, -3.581, 10.335], [-7.749, -0.897, 10.333], [-6.201, -3.579, 10.334], [-4.65, -0.896, 10.332], [-10.85, -0.895, 10.336], [-1.551, -0.896, 10.334], [-6.199, 1.789, 10.332], [-10.849, -2.684, 8.665], [-9.299, 0.0, 8.665], [-7.749, -2.684, 8.665], [-6.199, 0.0, 8.665], [-4.65, -2.684, 8.665], [-3.1, 0.0, 8.665], [0.0, 0.0, 8.665], [-4.65, 0.895, 6.991], [-9.3, -1.79, 6.991], [-7.75, -4.474, 6.991], [-6.2, -1.79, 6.991], [-12.399, -1.79, 6.991], [-3.1, -1.79, 6.991], [-7.75, 0.895, 6.991], [-9.298, -3.579, 6.991], [-7.749, -0.894, 6.991], [-6.199, -3.579, 6.991], [-4.649, -0.894, 6.991], [-10.848, -0.894, 6.991], [-1.549, -0.894, 6.991], [-6.199, 1.79, 6.991], [-10.849, -2.684, 5.5], [-9.299, 0.0, 5.5], [-7.749, -2.684, 5.5], [-6.199, 0.0, 5.5], [-4.65, -2.684, 5.5], [-3.1, 0.0, 5.5], [-6.199, -5.369, 5.5], [-20.85, -1.402, 16.0], [-16.103, -5.223, 15.939], [-18.441, -3.326, 16.022], [-18.876, -6.504, 16.0], [-21.229, -4.384, 15.992], [-15.496, -2.182, 16.021], [-24.018, -5.683, 15.974], [-13.768, -2.482, 18.492], [-16.659, -3.579, 18.472], [-19.08, -1.688, 18.476], [-19.48, -4.789, 18.473], [-22.004, -2.822, 18.465], [-22.337, -5.867, 18.475], [-17.069, -6.716, 18.465], [-20.831, -1.431, 21.014], [-15.96, -5.266, 21.014], [-18.396, -3.349, 21.014], [-18.838, -6.417, 21.014], [-21.274, -4.499, 21.014], [-15.517, -2.198, 21.014], [-24.152, -5.65, 21.014], [-13.746, -2.454, 23.799], [-16.624, -3.605, 23.799], [-19.06, -1.687, 23.799], [-19.502, -4.755, 23.799], [-21.938, -2.838, 23.799], [-22.381, -5.906, 23.799], [-17.067, -6.672, 23.799]]}, "work_of_adhesion_is_capped": "The calculated work to part is larger than the metal's own work of cohesion, so the work of adhesion is the latter. The work to part is the interface's, and a margin of under about 0.1 J/m² doesn't settle which would break first.", "notes_on_the_results": {"warnings": ["To fit the cell, the film's area is enlarged by over 5%. The metal's surface energy is that strained film's. The comparison with measurements used unstrained ones, so it doesn't test this one.", "The work to part, the contact angle and any cap on the work of adhesion are the strained film's too. A thick film or a drop would shed the strain, and its values would need a less strained cell."]}, "run_times": ["search of a film's placings with PET-MAD (91 atoms): 25 s on 16 vCPUs (AMD EPYC).", "r²SCAN+rVV10 relaxation of a slab, 5 runs (28 to 91 atoms): 38 to 142 s each on 16 vCPUs (AMD EPYC, Intel Xeon).", "r²SCAN+rVV10 relaxation of a metal's crystal and slab, 2 runs (2 atoms): 25 to 119 s each on 16 vCPUs (Intel Xeon)."]}